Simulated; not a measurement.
{"formula": "KCo2SbCl8", "space_group": "R-3", "property": "effective masses", "method": {"name": "r²SCAN+U+rVV10 without spin–orbit coupling or phonons, as the bare bands' conductivity masses, averaged over each edge's carriers at 300 K", "program": "The DFT code and BoltzTraP2 26.3.1"}, "notes": ["A carrier's mass is the harmonic mean over directions.", "The distance to the next band is the least at one k-point, among the states within 0.1 eV of the edge.", "Spin–orbit coupling on its heavy atoms can change the masses markedly.", "The moments are held in their order, which a real crystal may have lost at 300 K. Another order, even of nearly the same energy, can halve or double a heavy mass.", "Values are capped at 50 mₑ. A heavier mass is only rough, and the interpolation's noise can make it far too light.", "These masses can depend strongly on the U, and with the same U two codes differed by a quarter in one of our tests. Real carriers in such a crystal may hop as small polarons, which are left out.", "Coordinates of k are in the reciprocal axes of the conventional cell.", "The remaining notes are on the crystal's structure and ground state.", "In our tests on five chlorides and bromides, the gap in r²SCAN with a U was up to 1.5 eV too narrow.", "r²SCAN+U+rVV10 can choose the wrong magnetic order, or give one to a crystal that really has none."], "caution": "Some of these results are doubtful; see the notes after them.", "values": {"electron_mass_mₑ": 12, "electron_masses_by_direction_mₑ": {"in the ab plane": 7.8, "along c": "over 50"}, "electron_density_of_states_mass_mₑ": 16, "effective_density_of_conduction_states_at_300_K_per_cm3": 1.6e+21, "conduction_bottom_at": "near k = (0.65, −0.32, 0.36)", "distance_to_the_next_conduction_band_of_its_spin_eV": 0.18, "hole_mass_mₑ": 7.2, "hole_masses_by_direction_mₑ": {"in the ab plane": 6.8, "along c": 8.3}, "hole_density_of_states_mass_mₑ": 11, "effective_density_of_valence_states_at_300_K_per_cm3": 8.7e+20, "valence_top_at": "zone-boundary point k = (0, 0.5, 1)", "distance_to_the_next_valence_band_of_its_spin_eV": 0.07}, "structure": {"cell": {"a": 6.327, "c": 26.987}, "sites": [["K", "3a", 0, 0, 0], ["Co", "6c", 0, 0, 0.2513], ["Sb", "3b", 0, 0, 0.5], ["Cl", "6c", 0, 0, 0.3327], ["Cl", "18f", 0.0003, 0.3142, 0.8903]], "relaxed_in": "r²SCAN+U+rVV10 (U = 2.3 eV on Co)", "starting_structure": "a calculated one from the Alexandria database"}, "ground_state": {"method": "r²SCAN+U+rVV10", "program": "dft", "energy_above_hull_meV_per_atom": 91, "magnetic_order": "antiferromagnetic"}, "notes_on_the_results": {"notes": ["Electrons, whose edge lies at a point near k = (0.65, −0.32, 0.36): 7.85 mₑ in the ab plane and 220 along c, with a harmonic mean of 11.6. Their density-of-states mass, with all bands and valleys, is 16.0 mₑ. At the edge's own wavevector, the next band of its spin lies 0.20 eV higher. Among the states within 0.1 eV of the edge, that vertical distance falls to about 0.18 eV.", "HSE06 puts the conduction bottom at zone-boundary point k = (0.5, 0, 0.5), so the electrons' masses may differ from these."], "on_the_method": {"known_error": "We have no test on magnets or on bands as narrow as its electrons' and holes', whose masses depend strongly on the functional and the U, and whose real carriers often hop as small polarons."}}, "run_times": {"this_property": ["r²SCAN+U+rVV10 single point with band energies, 5 runs (12 atoms, 196 k-points, spin-polarised): from 18 s (bands at 1 k-point) to 1.9 min (bands at 320 k-points) on 16 vCPUs, summing to 5.2 min.", "BoltzTraP2, band interpolation and Boltzmann transport (12 atoms, 12 bands, 264 irreducible k-points): 7 s on 4 vCPUs (Intel Xeon).", "Together these used 84 vCPU-minutes."]}}